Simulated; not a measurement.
{"formula": "NH6AsO4", "space_group": "I-42d", "property": "the elastic constants, and the bulk, shear and Young's moduli", "method": {"name": "small strains, starting from the crystal as relaxed in vdW-DF3-opt2", "program": "VASP 6.6.1", "run_in": "vdW-DF3-opt2", "as_run": ["VASP strained the relaxed crystal, in vdW-DF3-opt2."], "in_general": "The cell is strained slightly along each independent direction, its atoms are relaxed, and the elastic constants are read from the stresses, in the ground state's own method and magnetic order. The moduli are Hill's means for a dense polycrystal at 0 K. They say how a perfect crystal gives at first, and nothing of when it yields or breaks. Our DFT code, VASP or ABINIT gives the forces and stresses, and our own scripts fit the constants to them. Outside our DFT code they also relax the atoms, and they correct VASP's stress for its cutoff.", "caveats": ["In the real crystal, the H of each of the shortest hydrogen bonds lies in one of two places at random. Here it lies midway between them."]}, "notes": ["VASP strained the relaxed crystal, in vdW-DF3-opt2."], "caution": "Some of these results are doubtful; see the notes after them.", "values": {"bulk_modulus_in_GPa": null, "shear_modulus_in_GPa": null, "Young's_modulus_in_GPa": null}, "structure": {"cell": {"a": 7.608, "c": 7.752}, "sites": [["N", "4a", 0, 0, 0], ["H", "8d", 0.3431, 0.25, 0.125], ["H", "16e", 0.019, 0.6117, 0.3256], ["As", "4b", 0, 0, 0.5], ["O", "16e", 0.0907, 0.6623, 0.8733]], "relaxed_in": "vdW-DF3-opt2", "starting_structure": "a calculated one from the Materials Project"}, "notes_on_the_results": {"notes": ["Stiffness: a strain of about 1% moves atoms by up to 0.21 Å, and that cell ends about 4 meV per atom below the relaxed crystal. So the crystal is unstable, or only a small barrier keeps it from a lower structure, and there are no reliable elastic constants. Atoms of the site H1 move furthest, one of them roughly along b, under the strain ε₃ = +1%, ε₆ = −1.5% (x along a and y in the plane of a and b).", "A linear fit to the stresses all the same gives, in GPa, C₁₁ = 84.8, C₁₂ = 24.9, C₁₃ = 22.5, C₃₃ = 27.8, C₄₄ = 9.3, C₆₆ = −5.3 (atoms relaxed under strains of about 1%, x along a and y in the plane of a and b). By those the crystal would be mechanically unstable. These numbers may be far off, and don't count as results.", "That fit includes the lower structure's stress, so its numbers aren't this crystal's."]}, "run_times": {"this_calculation": ["The learned potential PET-OMat, finite-difference Hessian to precondition DFT's relaxation, 4 runs (24 atoms): 11 to 13 s each on 4 vCPUs (AMD EPYC), summing to 48 s.", "VASP, vdW-DF3-opt2 relaxation in a fixed cell for the elastic constants, 4 runs (24 atoms, 5×5×5 k-mesh): from 5.5 min (15 steps) to 9.9 min (12 steps) on 32 vCPUs (AMD EPYC), summing to 32 min.", "Together these used 17 vCPU-hours."]}}